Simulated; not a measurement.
{"material": "amorphous Lu₀.₆Zr₀.₄O₁.₀₃N₀.₄₄ on GaN", "family": "amorphous insulators on GaN and silicon carbide", "design": {"channel": "GaN", "host": "Lu", "guest": "Zr", "share": 0.4, "nitrogen": 0.3}, "what": "one periodic stack of amorphous Lu₀.₆Zr₀.₄O₁.₀₃N₀.₄₄ and GaN(0001), with two interfaces", "formula": "Ga120Lu27Zr18H18N143O51", "method": "Quenched from the melt with the learned potential PET-MAD, and partly relaxed in r²SCAN with the channel's inner planes held. The barriers use this stack's line-up, HSE06 edges for the channel, and dielectric-dependent PBE0 edges for the vibrating glass. The channel is two mirrored halves, whose backs are capped with hydrogen and face each other across a gap.", "check_against_measurements": {"summary": "Barriers for holes were compared with 18 photoemission values from three groups, mostly of simple oxides on GaN. A change of insulator within one group's values was 0.63 eV off, against 1.03 eV for predicting no change, but among the metal oxides alone it was hardly better than predicting no change. Barriers for electrons failed the same check (1.6 eV off, no better than no change), and oxynitrides, the interface's own dipole and the other properties are unchecked.", "properties": {"barrier for holes": {"bar": "missed, with an error in a change of 0.63 eV, where 0.5 was allowed and predicting no change gives 1.03", "least_change_taken_as_resolved": "0.65 eV"}}, "failed": {"barrier for electrons": "an error in a change of 1.63 eV, against a bar of 0.50 and 1.60 for predicting no change"}}, "known_limit": "Against 12 measured cases on GaN and SiC, ten of this method's conduction edges were within about 0.8 eV, as often high as low. MgO's was about 3 eV too low, and that of an oxide of Al and Ti 1.5 eV too high. So a change in the barrier for electrons between insulators was no better than predicting none.", "caveats": ["By our own rule, a cell is partly crystallised if its cations' strongest Bragg peak is over half a perfect crystal's. Glassy ones have 0.15 to 0.4 of it, and some lie between.", "The hybrid's gaps of these glasses can miss those of real films by about 2 eV either way. Silica's is 9.9 eV against a measured 8.9 (Afanas'ev and Stesmans, 2000), and MgO's barriers on GaN are 2.3 eV for holes and 0.1 for electrons, against a measured 1.2 and 2.8 (Supardan and colleagues, 2019)."], "quench_ps": 13.8, "partly_crystallised": false, "strongest_bragg_peak_of_the_cations": 0.285, "barriers_ev": {"electrons": 1.29, "holes": -0.56}, "r2scan_gap_at_one_k_point_ev": 1.339, "largest_force_left_ev_angstrom": 0.111, "structure_from_learned_potential": {"lattice_angstrom": [[9.567, 5.524, 0.0], [-9.567, 5.524, 0.0], [0.0, 0.0, 46.977]], "sites_fractional": [["Ga", 0.9993, 0.5018, 0.5981], ["Ga", 0.1656, 0.831, 0.5975], ["Ga", 0.9968, 0.9924, 0.6008], ["Ga", 0.1679, 0.3319, 0.589], ["Ga", 0.3306, 0.6652, 0.596], ["Ga", 0.3325, 0.1618, 0.5986], ["Ga", 0.4997, 0.4938, 0.5955], ["Ga", 0.6623, 0.826, 0.5998], ["Ga", 0.5039, 0.0038, 0.5951], ["Ga", 0.6704, 0.3307, 0.5965], ["Ga", 0.8291, 0.661, 0.5967], ["Ga", 0.8347, 0.1624, 0.5972], ["N", 0.1655, 0.665, 0.5834], ["N", 0.3332, 0.9982, 0.5837], ["N", 0.1654, 0.1621, 0.5846], ["N", 0.3338, 0.5005, 0.5826], ["N", 0.4989, 0.8318, 0.5841], ["N", 0.5001, 0.3256, 0.5836], ["N", 0.6626, 0.6632, 0.5832], ["N", 0.8314, 0.9936, 0.5849], ["N", 0.6723, 0.1671, 0.5827], ["N", 0.8331, 0.4968, 0.5831], ["N", 0.9984, 0.8301, 0.5841], ["N", 0.0004, 0.3337, 0.584], ["Ga", 0.1663, 0.6668, 0.5419], ["Ga", 0.333, 0.9995, 0.5419], ["Ga", 0.1662, 0.1632, 0.5416], ["Ga", 0.3352, 0.5021, 0.5405], ["Ga", 0.5009, 0.8334, 0.5421], ["Ga", 0.5001, 0.3317, 0.5419], ["Ga", 0.6668, 0.6673, 0.5419], ["Ga", 0.8331, 0.9984, 0.5429], ["Ga", 0.6676, 0.1671, 0.5414], ["Ga", 0.8332, 0.4999, 0.5417], ["Ga", 0.9997, 0.833, 0.5424], ["Ga", 0.9979, 0.3337, 0.5412], ["N", 0.0, 0.5, 0.5283], ["N", 0.1667, 0.8333, 0.5283], ["N", 0.0, 0.0, 0.5283], ["N", 0.1667, 0.3333, 0.5283], ["N", 0.3333, 0.6667, 0.5283], ["N", 0.3333, 0.1667, 0.5283], ["N", 0.5, 0.5, 0.5283], ["N", 0.6667, 0.8333, 0.5283], ["N", 0.5, 0.0, 0.5283], ["N", 0.6667, 0.3333, 0.5283], ["N", 0.8333, 0.6667, 0.5283], ["N", 0.8333, 0.1667, 0.5283], ["Ga", 0.0, 0.5, 0.4867], ["Ga", 0.1667, 0.8333, 0.4867], ["Ga", 0.0, 0.0, 0.4867], ["Ga", 0.1667, 0.3333, 0.4867], ["Ga", 0.3333, 0.6667, 0.4867], ["Ga", 0.3333, 0.1667, 0.4867], ["Ga", 0.5, 0.5, 0.4867], ["Ga", 0.6667, 0.8333, 0.4867], ["Ga", 0.5, 0.0, 0.4867], ["Ga", 0.6667, 0.3333, 0.4867], ["Ga", 0.8333, 0.6667, 0.4867], ["Ga", 0.8333, 0.1667, 0.4867], ["N", 0.1667, 0.6667, 0.4731], ["N", 0.3333, 1.0, 0.4731], ["N", 0.1667, 0.1667, 0.4731], ["N", 0.3333, 0.5, 0.4731], ["N", 0.5, 0.8333, 0.4731], ["N", 0.5, 0.3333, 0.4731], ["N", 0.6667, 0.6667, 0.4731], ["N", 0.8333, 1.0, 0.4731], ["N", 0.6667, 0.1667, 0.4731], ["N", 0.8333, 0.5, 0.4731], ["N", 0.0, 0.8333, 0.4731], ["N", 1.0, 0.3333, 0.4731], ["Ga", 0.1667, 0.6667, 0.4314], ["Ga", 0.3333, 1.0, 0.4314], ["Ga", 0.1667, 0.1667, 0.4314], ["Ga", 0.3333, 0.5, 0.4314], ["Ga", 0.5, 0.8333, 0.4314], ["Ga", 0.5, 0.3333, 0.4314], ["Ga", 0.6667, 0.6667, 0.4314], ["Ga", 0.8333, 1.0, 0.4314], ["Ga", 0.6667, 0.1667, 0.4314], ["Ga", 0.8333, 0.5, 0.4314], ["Ga", 0.0, 0.8333, 0.4314], ["Ga", 1.0, 0.3333, 0.4314], ["N", 0.0, 0.5, 0.4178], ["N", 0.1667, 0.8333, 0.4178], ["N", 0.0, 0.0, 0.4178], ["N", 0.1667, 0.3333, 0.4178], ["N", 0.3333, 0.6667, 0.4178], ["N", 0.3333, 0.1667, 0.4178], ["N", 0.5, 0.5, 0.4178], ["N", 0.6667, 0.8333, 0.4178], ["N", 0.5, 0.0, 0.4178], ["N", 0.6667, 0.3333, 0.4178], ["N", 0.8333, 0.6667, 0.4178], ["N", 0.8333, 0.1667, 0.4178], ["Ga", 0.0, 0.5, 0.3761], ["Ga", 0.1667, 0.8333, 0.3761], ["Ga", 0.0, 0.0, 0.3761], ["Ga", 0.1667, 0.3333, 0.3761], ["Ga", 0.3333, 0.6667, 0.3761], ["Ga", 0.3333, 0.1667, 0.3761], ["Ga", 0.5, 0.5, 0.3761], ["Ga", 0.6667, 0.8333, 0.3761], ["Ga", 0.5, 0.0, 0.3761], ["Ga", 0.6667, 0.3333, 0.3761], ["Ga", 0.8333, 0.6667, 0.3761], ["Ga", 0.8333, 0.1667, 0.3761], ["N", 0.1667, 0.6667, 0.3625], ["N", 0.3333, 1.0, 0.3625], ["N", 0.1667, 0.1667, 0.3625], ["N", 0.3333, 0.5, 0.3625], ["N", 0.5, 0.8333, 0.3625], ["N", 0.5, 0.3333, 0.3625], ["N", 0.6667, 0.6667, 0.3625], ["N", 0.8333, 1.0, 0.3625], ["N", 0.6667, 0.1667, 0.3625], ["N", 0.8333, 0.5, 0.3625], ["N", 0.0, 0.8333, 0.3625], ["N", 1.0, 0.3333, 0.3625], ["H", 0.3333, 1.0, 0.3408], ["H", 0.1667, 0.1667, 0.3408], ["H", 0.3333, 0.5, 0.3408], ["H", 0.5, 0.8333, 0.3408], ["H", 0.6667, 0.6667, 0.3408], ["H", 0.6667, 0.1667, 0.3408], ["H", 0.8333, 0.5, 0.3408], ["H", 0.0, 0.8333, 0.3408], ["H", 1.0, 0.3333, 0.3408], ["Ga", 0.9976, 0.5184, 0.9977], ["Ga", 0.175, 0.8426, 0.0008], ["Ga", 0.9878, 0.9914, 0.0002], ["Ga", 0.1666, 0.3385, 0.0053], ["Ga", 0.3431, 0.6777, 0.9971], ["Ga", 0.3358, 0.1675, 0.0071], ["Ga", 0.507, 0.5088, 0.9987], ["Ga", 0.7021, 0.8462, 0.9977], ["Ga", 0.5097, 0.0036, 0.0005], ["Ga", 0.6622, 0.3334, 0.0007], ["Ga", 0.8446, 0.6572, 0.0004], ["Ga", 0.835, 0.1753, 0.9953], ["N", 0.1757, 0.6744, 0.0124], ["N", 0.3411, 0.0044, 0.0153], ["N", 0.1636, 0.1652, 0.0111], ["N", 0.337, 0.506, 0.0118], ["N", 0.5167, 0.8358, 0.0112], ["N", 0.4969, 0.3392, 0.0143], ["N", 0.6783, 0.6693, 0.0124], ["N", 0.8406, 0.0181, 0.0154], ["N", 0.6705, 0.1718, 0.0136], ["N", 0.8269, 0.4906, 0.0165], ["N", 0.0047, 0.8334, 0.0145], ["N", 0.003, 0.3468, 0.0109], ["Ga", 0.1677, 0.6669, 0.0545], ["Ga", 0.3343, 0.9984, 0.0567], ["Ga", 0.1643, 0.1649, 0.0563], ["Ga", 0.3357, 0.5031, 0.0552], ["Ga", 0.5031, 0.8337, 0.054], ["Ga", 0.5022, 0.336, 0.0562], ["Ga", 0.6691, 0.6682, 0.0547], ["Ga", 0.8327, 0.0021, 0.0557], ["Ga", 0.6681, 0.1675, 0.0548], ["Ga", 0.8326, 0.499, 0.0566], ["Ga", 0.0002, 0.8326, 0.0557], ["Ga", 0.9966, 0.3343, 0.0545], ["N", 0.0, 0.5, 0.0689], ["N", 0.1667, 0.8333, 0.0689], ["N", 0.0, 0.0, 0.0689], ["N", 0.1667, 0.3333, 0.0689], ["N", 0.3333, 0.6667, 0.0689], ["N", 0.3333, 0.1667, 0.0689], ["N", 0.5, 0.5, 0.0689], ["N", 0.6667, 0.8333, 0.0689], ["N", 0.5, 0.0, 0.0689], ["N", 0.6667, 0.3333, 0.0689], ["N", 0.8333, 0.6667, 0.0689], ["N", 0.8333, 0.1667, 0.0689], ["Ga", 0.0, 0.5, 0.1106], ["Ga", 0.1667, 0.8333, 0.1106], ["Ga", 0.0, 0.0, 0.1106], ["Ga", 0.1667, 0.3333, 0.1106], ["Ga", 0.3333, 0.6667, 0.1106], ["Ga", 0.3333, 0.1667, 0.1106], ["Ga", 0.5, 0.5, 0.1106], ["Ga", 0.6667, 0.8333, 0.1106], ["Ga", 0.5, 0.0, 0.1106], ["Ga", 0.6667, 0.3333, 0.1106], ["Ga", 0.8333, 0.6667, 0.1106], ["Ga", 0.8333, 0.1667, 0.1106], ["N", 0.1667, 0.6667, 0.1242], ["N", 0.3333, 1.0, 0.1242], ["N", 0.1667, 0.1667, 0.1242], ["N", 0.3333, 0.5, 0.1242], ["N", 0.5, 0.8333, 0.1242], ["N", 0.5, 0.3333, 0.1242], ["N", 0.6667, 0.6667, 0.1242], ["N", 0.8333, 1.0, 0.1242], ["N", 0.6667, 0.1667, 0.1242], ["N", 0.8333, 0.5, 0.1242], ["N", 0.0, 0.8333, 0.1242], ["N", 1.0, 0.3333, 0.1242], ["Ga", 0.1667, 0.6667, 0.1659], ["Ga", 0.3333, 1.0, 0.1659], ["Ga", 0.1667, 0.1667, 0.1659], ["Ga", 0.3333, 0.5, 0.1659], ["Ga", 0.5, 0.8333, 0.1659], ["Ga", 0.5, 0.3333, 0.1659], ["Ga", 0.6667, 0.6667, 0.1659], ["Ga", 0.8333, 1.0, 0.1659], ["Ga", 0.6667, 0.1667, 0.1659], ["Ga", 0.8333, 0.5, 0.1659], ["Ga", 0.0, 0.8333, 0.1659], ["Ga", 1.0, 0.3333, 0.1659], ["N", 0.0, 0.5, 0.1795], ["N", 0.1667, 0.8333, 0.1795], ["N", 0.0, 0.0, 0.1795], ["N", 0.1667, 0.3333, 0.1795], ["N", 0.3333, 0.6667, 0.1795], ["N", 0.3333, 0.1667, 0.1795], ["N", 0.5, 0.5, 0.1795], ["N", 0.6667, 0.8333, 0.1795], ["N", 0.5, 0.0, 0.1795], ["N", 0.6667, 0.3333, 0.1795], ["N", 0.8333, 0.6667, 0.1795], ["N", 0.8333, 0.1667, 0.1795], ["Ga", 0.0, 0.5, 0.2211], ["Ga", 0.1667, 0.8333, 0.2211], ["Ga", 0.0, 0.0, 0.2211], ["Ga", 0.1667, 0.3333, 0.2211], ["Ga", 0.3333, 0.6667, 0.2211], ["Ga", 0.3333, 0.1667, 0.2211], ["Ga", 0.5, 0.5, 0.2211], ["Ga", 0.6667, 0.8333, 0.2211], ["Ga", 0.5, 0.0, 0.2211], ["Ga", 0.6667, 0.3333, 0.2211], ["Ga", 0.8333, 0.6667, 0.2211], ["Ga", 0.8333, 0.1667, 0.2211], ["N", 0.1667, 0.6667, 0.2348], ["N", 0.3333, 1.0, 0.2348], ["N", 0.1667, 0.1667, 0.2348], ["N", 0.3333, 0.5, 0.2348], ["N", 0.5, 0.8333, 0.2348], ["N", 0.5, 0.3333, 0.2348], ["N", 0.6667, 0.6667, 0.2348], ["N", 0.8333, 1.0, 0.2348], ["N", 0.6667, 0.1667, 0.2348], ["N", 0.8333, 0.5, 0.2348], ["N", 0.0, 0.8333, 0.2348], ["N", 1.0, 0.3333, 0.2348], ["H", 0.3333, 1.0, 0.2565], ["H", 0.1667, 0.1667, 0.2565], ["H", 0.3333, 0.5, 0.2565], ["H", 0.5, 0.8333, 0.2565], ["H", 0.6667, 0.6667, 0.2565], ["H", 0.6667, 0.1667, 0.2565], ["H", 0.8333, 0.5, 0.2565], ["H", 0.0, 0.8333, 0.2565], ["H", 1.0, 0.3333, 0.2565], ["O", 0.0372, 0.9342, 0.8015], ["Lu", 0.0248, 0.1813, 0.6639], ["Lu", 0.7872, 0.4166, 0.8576], ["Zr", 0.9499, 0.7372, 0.827], ["Lu", 0.0205, 0.6986, 0.7238], ["O", 0.8543, 0.1809, 0.6365], ["O", 0.5517, 0.8549, 0.742], ["N", 0.316, 0.0359, 0.8395], ["Zr", 0.7721, 0.5236, 0.7773], ["O", 0.3696, 0.8119, 0.874], ["O", 0.5918, 0.5358, 0.683], ["Lu", 0.8468, 0.5191, 0.6649], ["O", 0.5111, 0.8749, 0.8102], ["O", 0.4921, 0.0155, 0.9624], ["Zr", 0.6223, 0.6346, 0.7203], ["Lu", 0.5633, 0.5243, 0.8582], ["Lu", 0.0134, 0.2083, 0.777], ["O", 0.2425, 0.869, 0.6925], ["O", 0.2246, 0.4792, 0.7805], ["Zr", 0.9794, 0.8057, 0.9471], ["O", 0.0975, 0.075, 0.6923], ["N", 0.817, 0.6496, 0.922], ["O", 0.1877, 0.8948, 0.9624], ["N", 0.8747, 0.5259, 0.8151], ["N", 0.8179, 0.9928, 0.7654], ["Lu", 0.2443, 0.5271, 0.7367], ["N", 0.0119, 0.5244, 0.697], ["O", 0.0062, 0.9296, 0.913], ["N", 0.2186, 0.5887, 0.8352], ["O", 0.2259, 0.3574, 0.6756], ["N", 0.9426, 0.6022, 0.9665], ["Zr", 0.8863, 0.8512, 0.7675], ["N", 0.4225, 0.4904, 0.7354], ["Lu", 0.3075, 0.8227, 0.829], ["N", 0.8692, 0.8958, 0.9671], ["N", 0.7215, 0.1755, 0.7422], ["O", 0.7368, 0.8341, 0.7022], ["O", 0.7974, 0.6367, 0.635], ["Zr", 0.9271, 0.5346, 0.9223], ["Zr", 0.1838, 0.613, 0.8779], ["Lu", 0.1497, 0.9038, 0.8845], ["O", 0.586, 0.3594, 0.7693], ["Zr", 0.7018, 0.1705, 0.6635], ["Lu", 0.6541, 0.1829, 0.9373], ["Lu", 0.6158, 0.0116, 0.7749], ["N", 0.0668, 0.3112, 0.7345], ["O", 0.2651, 0.5121, 0.9002], ["N", 0.7254, 0.3722, 0.9078], ["O", 0.7895, 0.6245, 0.8609], ["Zr", 0.2119, 0.404, 0.8248], ["N", 0.1573, 0.2561, 0.8596], ["O", 0.9314, 0.5024, 0.756], ["Zr", 0.2615, 0.2999, 0.8985], ["Zr", 0.1585, 0.0925, 0.8337], ["O", 0.2266, 0.7133, 0.7409], ["O", 0.3495, 0.7002, 0.9574], ["O", 0.4496, 0.4417, 0.6325], ["Lu", 0.1644, 0.669, 0.6647], ["O", 0.4252, 0.0076, 0.7535], ["O", 0.5079, 0.0368, 0.9046], ["O", 0.6177, 0.7999, 0.9112], ["O", 0.539, 0.0259, 0.6346], ["Lu", 0.9211, 0.0736, 0.9325], ["Zr", 0.9077, 0.3491, 0.7227], ["Lu", 0.8095, 0.8068, 0.8877], ["Lu", 0.2277, 0.9862, 0.7737], ["O", 0.0667, 0.894, 0.7454], ["N", 0.0066, 0.9919, 0.641], ["O", 1.0, 0.5205, 0.6369], ["O", 0.6895, 0.1688, 0.8581], ["O", 0.4011, 0.203, 0.6959], ["N", 0.2038, 0.2214, 0.7996], ["Zr", 0.6293, 0.4674, 0.9298], ["Lu", 0.8241, 0.8058, 0.6611], ["O", 0.9755, 0.4352, 0.8802], ["O", 0.3138, 0.1371, 0.8932], ["N", 0.9912, 0.3046, 0.816], ["N", 0.7926, 0.6547, 0.7414], ["O", 0.3255, 0.1869, 0.751], ["Zr", 0.3894, 0.8631, 0.72], ["Lu", 0.4016, 0.5413, 0.6637], ["O", 0.101, 0.7401, 0.8542], ["O", 0.1472, 0.7695, 0.7968], ["N", 0.1184, 0.7204, 0.912], ["N", 0.7692, 0.7019, 0.7984], ["Lu", 0.5998, 0.9266, 0.8793], ["N", 0.6366, 0.8043, 0.6405], ["Zr", 0.4792, 0.149, 0.8688], ["O", 0.1787, 0.8359, 0.6368], ["Lu", 0.446, 0.6197, 0.9277], ["O", 0.5657, 0.3372, 0.8508], ["O", 0.9953, 0.9132, 0.8564], ["O", 0.6756, 0.3215, 0.637], ["Lu", 0.924, 0.2281, 0.8612], ["O", 0.6219, 0.3295, 0.9624], ["Lu", 0.5369, 0.2167, 0.7322], ["Zr", 0.5011, 0.8513, 0.656], ["O", 0.4494, 0.5094, 0.818], ["N", 0.5787, 0.9943, 0.6902], ["O", 0.5191, 0.5311, 0.9599], ["Lu", 0.3978, 0.3745, 0.7763], ["O", 0.3269, 0.6617, 0.6366], ["N", 0.8304, 0.1786, 0.9557], ["O", 0.8611, 0.1749, 0.6911], ["O", 0.7034, 0.3204, 0.6911], ["Lu", 0.5868, 0.7299, 0.8116], ["Lu", 0.3338, 0.8647, 0.9364], ["Lu", 0.0646, 0.5403, 0.7964], ["O", 0.6351, 0.7602, 0.8544], ["Lu", 0.2503, 0.2503, 0.7149], ["O", 0.3267, 0.1424, 0.6386], ["Lu", 0.5037, 0.3203, 0.6597], ["Zr", 0.7396, 0.0103, 0.7197], ["N", 0.4809, 0.4577, 0.9012], ["Zr", 0.1779, 0.9854, 0.6646], ["O", 0.9576, 0.7377, 0.682], ["O", 0.8344, 0.0408, 0.8885], ["O", 0.3718, 0.6982, 0.6905], ["O", 0.1317, 0.2303, 0.9297]]}, "structure_after_r2scan": {"lattice_angstrom": [[9.567, 5.524, 0.0], [-9.567, 5.524, 0.0], [0.0, 0.0, 46.977]], "sites_fractional": [["Ga", 0.9975, 0.5029, 0.5983], ["Ga", 0.165, 0.832, 0.5985], ["Ga", 0.9958, 0.9926, 0.6011], ["Ga", 0.1679, 0.3328, 0.5897], ["Ga", 0.3294, 0.6649, 0.5968], ["Ga", 0.3309, 0.1619, 0.5984], ["Ga", 0.4987, 0.4947, 0.5965], ["Ga", 0.6615, 0.8273, 0.6003], ["Ga", 0.5022, 0.0033, 0.5957], ["Ga", 0.6684, 0.3308, 0.5969], ["Ga", 0.828, 0.6617, 0.5971], ["Ga", 0.8329, 0.163, 0.5977], ["N", 0.1649, 0.666, 0.5837], ["N", 0.3323, 0.9981, 0.5837], ["N", 0.1644, 0.1627, 0.5843], ["N", 0.3335, 0.5013, 0.5827], ["N", 0.4974, 0.8318, 0.5841], ["N", 0.4987, 0.3268, 0.5837], ["N", 0.6614, 0.6636, 0.5834], ["N", 0.8309, 0.995, 0.5849], ["N", 0.6704, 0.1669, 0.5828], ["N", 0.8313, 0.4971, 0.5831], ["N", 0.998, 0.83, 0.5842], ["N", 0.9999, 0.3346, 0.5842], ["Ga", 0.1663, 0.6672, 0.5424], ["Ga", 0.3329, 0.9993, 0.5423], ["Ga", 0.1661, 0.1634, 0.5419], ["Ga", 0.3353, 0.5023, 0.541], ["Ga", 0.5007, 0.8334, 0.5425], ["Ga", 0.5, 0.332, 0.5423], ["Ga", 0.6665, 0.6672, 0.5423], ["Ga", 0.8329, 0.9984, 0.5432], ["Ga", 0.6673, 0.167, 0.5418], ["Ga", 0.8329, 0.5, 0.542], ["Ga", 0.9997, 0.8329, 0.5428], ["Ga", 0.9978, 0.3338, 0.5417], ["N", 0.0, 0.5, 0.5283], ["N", 0.1667, 0.8333, 0.5283], ["N", 0.0, 0.0, 0.5283], ["N", 0.1667, 0.3333, 0.5283], ["N", 0.3333, 0.6667, 0.5283], ["N", 0.3333, 0.1667, 0.5283], ["N", 0.5, 0.5, 0.5283], ["N", 0.6667, 0.8333, 0.5283], ["N", 0.5, 0.0, 0.5283], ["N", 0.6667, 0.3333, 0.5283], ["N", 0.8333, 0.6667, 0.5283], ["N", 0.8333, 0.1667, 0.5283], ["Ga", 0.0, 0.5, 0.4867], ["Ga", 0.1667, 0.8333, 0.4867], ["Ga", 0.0, 0.0, 0.4867], ["Ga", 0.1667, 0.3333, 0.4867], ["Ga", 0.3333, 0.6667, 0.4867], ["Ga", 0.3333, 0.1667, 0.4867], ["Ga", 0.5, 0.5, 0.4867], ["Ga", 0.6667, 0.8333, 0.4867], ["Ga", 0.5, 0.0, 0.4867], ["Ga", 0.6667, 0.3333, 0.4867], ["Ga", 0.8333, 0.6667, 0.4867], ["Ga", 0.8333, 0.1667, 0.4867], ["N", 0.1667, 0.6667, 0.4731], ["N", 0.3333, 1.0, 0.4731], ["N", 0.1667, 0.1667, 0.4731], ["N", 0.3333, 0.5, 0.4731], ["N", 0.5, 0.8333, 0.4731], ["N", 0.5, 0.3333, 0.4731], ["N", 0.6667, 0.6667, 0.4731], ["N", 0.8333, 1.0, 0.4731], ["N", 0.6667, 0.1667, 0.4731], ["N", 0.8333, 0.5, 0.4731], ["N", 0.0, 0.8333, 0.4731], ["N", 1.0, 0.3333, 0.4731], ["Ga", 0.1667, 0.6667, 0.4314], ["Ga", 0.3333, 1.0, 0.4314], ["Ga", 0.1667, 0.1667, 0.4314], ["Ga", 0.3333, 0.5, 0.4314], ["Ga", 0.5, 0.8333, 0.4314], ["Ga", 0.5, 0.3333, 0.4314], ["Ga", 0.6667, 0.6667, 0.4314], ["Ga", 0.8333, 1.0, 0.4314], ["Ga", 0.6667, 0.1667, 0.4314], ["Ga", 0.8333, 0.5, 0.4314], ["Ga", 0.0, 0.8333, 0.4314], ["Ga", 1.0, 0.3333, 0.4314], ["N", 0.0, 0.5, 0.4178], ["N", 0.1667, 0.8333, 0.4178], ["N", 0.0, 0.0, 0.4178], ["N", 0.1667, 0.3333, 0.4178], ["N", 0.3333, 0.6667, 0.4178], ["N", 0.3333, 0.1667, 0.4178], ["N", 0.5, 0.5, 0.4178], ["N", 0.6667, 0.8333, 0.4178], ["N", 0.5, 0.0, 0.4178], ["N", 0.6667, 0.3333, 0.4178], ["N", 0.8333, 0.6667, 0.4178], ["N", 0.8333, 0.1667, 0.4178], ["Ga", 0.0, 0.5, 0.3761], ["Ga", 0.1667, 0.8333, 0.3761], ["Ga", 0.0, 0.0, 0.3761], ["Ga", 0.1667, 0.3333, 0.3761], ["Ga", 0.3333, 0.6667, 0.3761], ["Ga", 0.3333, 0.1667, 0.3761], ["Ga", 0.5, 0.5, 0.3761], ["Ga", 0.6667, 0.8333, 0.3761], ["Ga", 0.5, 0.0, 0.3761], ["Ga", 0.6667, 0.3333, 0.3761], ["Ga", 0.8333, 0.6667, 0.3761], ["Ga", 0.8333, 0.1667, 0.3761], ["N", 0.1667, 0.6667, 0.3625], ["N", 0.3333, 1.0, 0.3625], ["N", 0.1667, 0.1667, 0.3625], ["N", 0.3333, 0.5, 0.3625], ["N", 0.5, 0.8333, 0.3625], ["N", 0.5, 0.3333, 0.3625], ["N", 0.6667, 0.6667, 0.3625], ["N", 0.8333, 1.0, 0.3625], ["N", 0.6667, 0.1667, 0.3625], ["N", 0.8333, 0.5, 0.3625], ["N", 0.0, 0.8333, 0.3625], ["N", 1.0, 0.3333, 0.3625], ["H", 0.3333, 1.0, 0.3408], ["H", 0.1667, 0.1667, 0.3408], ["H", 0.3333, 0.5, 0.3408], ["H", 0.5, 0.8333, 0.3408], ["H", 0.6667, 0.6667, 0.3408], ["H", 0.6667, 0.1667, 0.3408], ["H", 0.8333, 0.5, 0.3408], ["H", 0.0, 0.8333, 0.3408], ["H", 1.0, 0.3333, 0.3408], ["Ga", 0.9951, 0.5168, 0.9975], ["Ga", 0.1728, 0.841, 0.0005], ["Ga", 0.9854, 0.9894, 0.9999], ["Ga", 0.1651, 0.3369, 0.0042], ["Ga", 0.341, 0.6759, 0.997], ["Ga", 0.3352, 0.1666, 0.0059], ["Ga", 0.5052, 0.5075, 0.9986], ["Ga", 0.7015, 0.8448, 0.997], ["Ga", 0.5074, 0.0014, 0.0002], ["Ga", 0.6597, 0.3311, 0.0005], ["Ga", 0.8425, 0.6546, 0.0], ["Ga", 0.8327, 0.1732, 0.9952], ["N", 0.174, 0.6733, 0.0125], ["N", 0.3393, 0.0035, 0.0151], ["N", 0.1625, 0.1641, 0.0112], ["N", 0.3351, 0.5043, 0.012], ["N", 0.5151, 0.8342, 0.0113], ["N", 0.4951, 0.3381, 0.0144], ["N", 0.6772, 0.6681, 0.0124], ["N", 0.8388, 0.0161, 0.0155], ["N", 0.668, 0.1698, 0.0137], ["N", 0.8247, 0.4881, 0.0166], ["N", 0.0029, 0.8318, 0.0145], ["N", 0.0018, 0.3454, 0.0109], ["Ga", 0.1676, 0.6669, 0.0543], ["Ga", 0.3343, 0.9986, 0.0563], ["Ga", 0.1642, 0.1649, 0.0558], ["Ga", 0.3351, 0.5026, 0.0548], ["Ga", 0.5033, 0.8335, 0.0536], ["Ga", 0.5017, 0.3358, 0.0559], ["Ga", 0.6691, 0.6682, 0.0543], ["Ga", 0.8323, 0.002, 0.0555], ["Ga", 0.6677, 0.1672, 0.0546], ["Ga", 0.8323, 0.4987, 0.0564], ["Ga", 0.0, 0.8324, 0.0554], ["Ga", 0.9967, 0.3345, 0.0541], ["N", 0.0, 0.5, 0.0689], ["N", 0.1667, 0.8333, 0.0689], ["N", 0.0, 0.0, 0.0689], ["N", 0.1667, 0.3333, 0.0689], ["N", 0.3333, 0.6667, 0.0689], ["N", 0.3333, 0.1667, 0.0689], ["N", 0.5, 0.5, 0.0689], ["N", 0.6667, 0.8333, 0.0689], ["N", 0.5, 0.0, 0.0689], ["N", 0.6667, 0.3333, 0.0689], ["N", 0.8333, 0.6667, 0.0689], ["N", 0.8333, 0.1667, 0.0689], ["Ga", 0.0, 0.5, 0.1106], ["Ga", 0.1667, 0.8333, 0.1106], ["Ga", 0.0, 0.0, 0.1106], ["Ga", 0.1667, 0.3333, 0.1106], ["Ga", 0.3333, 0.6667, 0.1106], ["Ga", 0.3333, 0.1667, 0.1106], ["Ga", 0.5, 0.5, 0.1106], ["Ga", 0.6667, 0.8333, 0.1106], ["Ga", 0.5, 0.0, 0.1106], ["Ga", 0.6667, 0.3333, 0.1106], ["Ga", 0.8333, 0.6667, 0.1106], ["Ga", 0.8333, 0.1667, 0.1106], ["N", 0.1667, 0.6667, 0.1242], ["N", 0.3333, 1.0, 0.1242], ["N", 0.1667, 0.1667, 0.1242], ["N", 0.3333, 0.5, 0.1242], ["N", 0.5, 0.8333, 0.1242], ["N", 0.5, 0.3333, 0.1242], ["N", 0.6667, 0.6667, 0.1242], ["N", 0.8333, 1.0, 0.1242], ["N", 0.6667, 0.1667, 0.1242], ["N", 0.8333, 0.5, 0.1242], ["N", 0.0, 0.8333, 0.1242], ["N", 1.0, 0.3333, 0.1242], ["Ga", 0.1667, 0.6667, 0.1659], ["Ga", 0.3333, 1.0, 0.1659], ["Ga", 0.1667, 0.1667, 0.1659], ["Ga", 0.3333, 0.5, 0.1659], ["Ga", 0.5, 0.8333, 0.1659], ["Ga", 0.5, 0.3333, 0.1659], ["Ga", 0.6667, 0.6667, 0.1659], ["Ga", 0.8333, 1.0, 0.1659], ["Ga", 0.6667, 0.1667, 0.1659], ["Ga", 0.8333, 0.5, 0.1659], ["Ga", 0.0, 0.8333, 0.1659], ["Ga", 1.0, 0.3333, 0.1659], ["N", 0.0, 0.5, 0.1795], ["N", 0.1667, 0.8333, 0.1795], ["N", 0.0, 0.0, 0.1795], ["N", 0.1667, 0.3333, 0.1795], ["N", 0.3333, 0.6667, 0.1795], ["N", 0.3333, 0.1667, 0.1795], ["N", 0.5, 0.5, 0.1795], ["N", 0.6667, 0.8333, 0.1795], ["N", 0.5, 0.0, 0.1795], ["N", 0.6667, 0.3333, 0.1795], ["N", 0.8333, 0.6667, 0.1795], ["N", 0.8333, 0.1667, 0.1795], ["Ga", 0.0, 0.5, 0.2211], ["Ga", 0.1667, 0.8333, 0.2211], ["Ga", 0.0, 0.0, 0.2211], ["Ga", 0.1667, 0.3333, 0.2211], ["Ga", 0.3333, 0.6667, 0.2211], ["Ga", 0.3333, 0.1667, 0.2211], ["Ga", 0.5, 0.5, 0.2211], ["Ga", 0.6667, 0.8333, 0.2211], ["Ga", 0.5, 0.0, 0.2211], ["Ga", 0.6667, 0.3333, 0.2211], ["Ga", 0.8333, 0.6667, 0.2211], ["Ga", 0.8333, 0.1667, 0.2211], ["N", 0.1667, 0.6667, 0.2348], ["N", 0.3333, 1.0, 0.2348], ["N", 0.1667, 0.1667, 0.2348], ["N", 0.3333, 0.5, 0.2348], ["N", 0.5, 0.8333, 0.2348], ["N", 0.5, 0.3333, 0.2348], ["N", 0.6667, 0.6667, 0.2348], ["N", 0.8333, 1.0, 0.2348], ["N", 0.6667, 0.1667, 0.2348], ["N", 0.8333, 0.5, 0.2348], ["N", 0.0, 0.8333, 0.2348], ["N", 1.0, 0.3333, 0.2348], ["H", 0.3333, 1.0, 0.2565], ["H", 0.1667, 0.1667, 0.2565], ["H", 0.3333, 0.5, 0.2565], ["H", 0.5, 0.8333, 0.2565], ["H", 0.6667, 0.6667, 0.2565], ["H", 0.6667, 0.1667, 0.2565], ["H", 0.8333, 0.5, 0.2565], ["H", 0.0, 0.8333, 0.2565], ["H", 1.0, 0.3333, 0.2565], ["O", 0.0273, 0.9358, 0.8021], ["Lu", 0.0127, 0.175, 0.6645], ["Lu", 0.7805, 0.4147, 0.8569], ["Zr", 0.948, 0.736, 0.8268], ["Lu", 0.0131, 0.6955, 0.7244], ["O", 0.848, 0.1802, 0.6367], ["O", 0.5402, 0.8544, 0.7431], ["N", 0.3115, 0.0278, 0.8394], ["Zr", 0.764, 0.5178, 0.7775], ["O", 0.3625, 0.8027, 0.8747], ["O", 0.5878, 0.5264, 0.6826], ["Lu", 0.8363, 0.5152, 0.6654], ["O", 0.5071, 0.8741, 0.8113], ["O", 0.4862, 0.0082, 0.9624], ["Zr", 0.6182, 0.6259, 0.7198], ["Lu", 0.5571, 0.5202, 0.8579], ["Lu", 0.0075, 0.1981, 0.7782], ["O", 0.2289, 0.8609, 0.6936], ["O", 0.2246, 0.4696, 0.7808], ["Zr", 0.975, 0.8023, 0.9465], ["O", 0.0798, 0.0643, 0.6927], ["N", 0.8091, 0.6451, 0.9224], ["O", 0.1834, 0.8905, 0.9624], ["N", 0.868, 0.5214, 0.8152], ["N", 0.8058, 0.9851, 0.7654], ["Lu", 0.2358, 0.5205, 0.7373], ["N", 0.9966, 0.5149, 0.6968], ["O", 0.0007, 0.9262, 0.9131], ["N", 0.2112, 0.5832, 0.8355], ["O", 0.2163, 0.3478, 0.6752], ["N", 0.9376, 0.5997, 0.9669], ["Zr", 0.879, 0.8474, 0.7676], ["N", 0.4139, 0.4856, 0.7332], ["Lu", 0.3002, 0.8166, 0.8291], ["N", 0.8656, 0.8932, 0.9672], ["N", 0.7113, 0.1731, 0.7423], ["O", 0.7204, 0.8257, 0.7023], ["O", 0.7933, 0.6385, 0.6349], ["Zr", 0.9189, 0.5302, 0.9221], ["Zr", 0.1755, 0.6083, 0.8779], ["Lu", 0.1448, 0.8995, 0.8845], ["O", 0.5775, 0.3569, 0.7684], ["Zr", 0.6921, 0.1654, 0.6642], ["Lu", 0.6466, 0.1768, 0.9369], ["Lu", 0.6037, 0.0114, 0.7757], ["N", 0.058, 0.3032, 0.7355], ["O", 0.2556, 0.5068, 0.9012], ["N", 0.7198, 0.369, 0.9086], ["O", 0.7819, 0.6189, 0.8612], ["Zr", 0.2086, 0.4025, 0.8249], ["N", 0.1486, 0.2554, 0.8601], ["O", 0.9251, 0.4974, 0.7565], ["Zr", 0.2528, 0.2992, 0.899], ["Zr", 0.1568, 0.0918, 0.8356], ["O", 0.2168, 0.705, 0.7419], ["O", 0.3444, 0.6946, 0.9576], ["O", 0.4425, 0.4411, 0.633], ["Lu", 0.1566, 0.6665, 0.6656], ["O", 0.414, 0.0056, 0.7539], ["O", 0.4957, 0.0318, 0.9045], ["O", 0.6126, 0.7989, 0.9113], ["O", 0.5329, 0.0206, 0.635], ["Lu", 0.9155, 0.0697, 0.9322], ["Zr", 0.9024, 0.3439, 0.7241], ["Lu", 0.8032, 0.8015, 0.8872], ["Lu", 0.2211, 0.9933, 0.7755], ["O", 0.0619, 0.8914, 0.7466], ["N", 0.0043, 0.9921, 0.6409], ["O", 0.9935, 0.5236, 0.6367], ["O", 0.6801, 0.1627, 0.8587], ["O", 0.376, 0.1806, 0.6943], ["N", 0.2033, 0.2148, 0.8009], ["Zr", 0.6207, 0.4607, 0.9296], ["Lu", 0.8227, 0.8069, 0.6619], ["O", 0.9669, 0.431, 0.8804], ["O", 0.3014, 0.136, 0.891], ["N", 0.9856, 0.3, 0.8158], ["N", 0.7885, 0.6507, 0.7416], ["O", 0.3165, 0.1867, 0.7507], ["Zr", 0.3772, 0.857, 0.7212], ["Lu", 0.3922, 0.5343, 0.6659], ["O", 0.0938, 0.7335, 0.8551], ["O", 0.1336, 0.7646, 0.7986], ["N", 0.1115, 0.7173, 0.9127], ["N", 0.764, 0.6975, 0.7986], ["Lu", 0.5937, 0.9237, 0.8786], ["N", 0.6379, 0.8099, 0.6406], ["Zr", 0.472, 0.1445, 0.8683], ["O", 0.1793, 0.8389, 0.6375], ["Lu", 0.4421, 0.6168, 0.9271], ["O", 0.5593, 0.3331, 0.8504], ["O", 0.9882, 0.9062, 0.8568], ["O", 0.669, 0.3198, 0.6367], ["Lu", 0.9186, 0.2261, 0.8609], ["O", 0.6108, 0.32, 0.9627], ["Lu", 0.5265, 0.2108, 0.7316], ["Zr", 0.4961, 0.8466, 0.6569], ["O", 0.4465, 0.5083, 0.818], ["N", 0.5652, 0.99, 0.6909], ["O", 0.5135, 0.528, 0.96], ["Lu", 0.3903, 0.3753, 0.7758], ["O", 0.3224, 0.6574, 0.6369], ["N", 0.8247, 0.175, 0.9558], ["O", 0.8476, 0.1671, 0.6917], ["O", 0.6773, 0.3097, 0.6904], ["Lu", 0.5856, 0.7305, 0.8115], ["Lu", 0.3278, 0.8576, 0.9358], ["Lu", 0.0547, 0.5329, 0.7967], ["O", 0.6309, 0.7594, 0.8544], ["Lu", 0.2345, 0.2401, 0.7149], ["O", 0.3214, 0.1396, 0.6378], ["Lu", 0.496, 0.3141, 0.6604], ["Zr", 0.7273, 0.004, 0.721], ["N", 0.4742, 0.4548, 0.9012], ["Zr", 0.1789, 0.9881, 0.6659], ["O", 0.9518, 0.7341, 0.6821], ["O", 0.8285, 0.0385, 0.8886], ["O", 0.3606, 0.6946, 0.6908], ["O", 0.1278, 0.2263, 0.9315]]}, "definitions": "The barrier for holes is the channel's valence edge less the insulator's, and that for electrons is the insulator's conduction edge less the channel's. By our own rule, the glass's valence edge passes over one filled level for every 20 anions, which in oxides usually puts it 0.2 to 0.7 eV under the highest, and with nitrogen can put it further. Its conduction edge passes over up to as many empty levels that are spread over fewer than ten atoms.", "run_times": ["r²SCAN and HSE06 on the channel's crystal (4 atoms): 11 s on 16 vCPUs (Intel Xeon).", "melt, quench and vibrations of the glass with PET-MAD, 6 runs (99 atoms): 1,496 to 2,060 s each on 4 vCPUs (AMD EPYC).", "r²SCAN relaxation of the glass in the DFT code, 6 runs (99 atoms): 400 to 1,873 s each on 16 vCPUs (Intel Xeon).", "levels of the glass in the DFT code, once with HSE06 and twice with dielectric-dependent PBE0, 6 runs (99 atoms): 741 to 2,128 s each on 16 vCPUs (Intel Xeon).", "melt and quench of the insulator on the channel with PET-MAD, 10 runs (287 atoms): 1,077 to 1,983 s each on 16 vCPUs (AMD EPYC).", "r²SCAN relaxation of the stack in the DFT code, 10 runs (377 atoms): 534 to 1,652 s each on 16 vCPUs (Intel Xeon)."]}